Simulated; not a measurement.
{"formula": "La2MoO6", "space_group": "P2_1/c", "property": "band gap", "method": {"name": "HSE06, without phonons or spin–orbit coupling, but for the values that name the coupling", "program": "dft", "known_error": "In our tests on 25 oxides of early transition metals to which it gave 2 to 4 eV, HSE06 missed the measured gap, mostly an edge of absorption, by 0.4 eV on average, and was usually too wide."}, "notes": ["HSE06's band edges were sought on its k-mesh, at points where the ground state's bands lie at or near their edges, and where its own levels pointed to a narrower gap. So a place that symmetry doesn't fix is usually taken from those bands, and is only rough.", "Coordinates of k are in the reciprocal axes of the conventional cell."], "caution": "The crystal's structure or ground state is in some doubt; see the notes after the results.", "values": {"band_gap_eV": 3.74, "gap_type": "indirect", "valence_top_at": "near k = (0, 0.4, 0)", "conduction_bottom_at": "Γ", "least_direct_gap_eV": 3.89, "least_direct_gap_at": "Γ", "band_gap_with_spin_orbit_eV": 3.73}, "measured": ["Measured on La2MoO6 (I-42m): band gap 3.65 eV (powder, absorption edge from reflection spectrum)."], "structure": {"cell": {"a": 5.565, "b": 6.258, "c": 9.153, "beta": 122.11}, "sites": [["La", "4e", 0.2842, 0.0862, 0.7507], ["Mo", "2a", 0, 0, 0], ["O", "4e", 0.094, 0.059, 0.2286], ["O", "4e", 0.2082, 0.7357, 0.0747], ["O", "4e", 0.3372, 0.1481, 0.0482]], "relaxed_in": "r²SCAN", "starting_structure": "a calculated one from the Materials Project"}, "ground_state": {"method": "r²SCAN", "program": "dft", "energy_above_hull_meV_per_atom": 92, "band_gap_eV": 2.73, "magnetic_order": "none"}, "notes_on_the_results": {"notes": ["The gap with spin–orbit coupling is HSE06's, less the 0.01 eV that the coupling takes from the gap in r²SCAN on this structure.", "The remaining notes are on the crystal's structure and ground state.", "The crystal lies 92 meV per atom above another structure of this formula, one from the Materials Project in space group I4_1/acd."]}, "run_times": {"this_property": ["HSE06 single point with band energies (18 atoms, 36 k-points, bands at 8 k-points): 32 s on 16 vCPUs (AMD EPYC).", "r²SCAN+SOC single point with band energies (18 atoms, 36 k-points, with a search for the band edges over many further k-points): 27 s on 16 vCPUs (AMD EPYC).", "Together these used 16 vCPU-minutes.", "Of these, the runs added for a study of the band edges with spin–orbit coupling (methods run: r²SCAN+SOC) used 7.2 vCPU-minutes.", "A calculation may also rest on runs that weren't added for it."]}}